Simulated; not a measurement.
{"formula": "Ag3InAl2Se6", "space_group": "I-4", "property": "point defect", "of": {"defect": "Se vacancy", "site": ["Se", "8g", 0.2269, 0.2609, 0.12]}, "method": {"name": "DD-RSH-CAM supercell at one k-point, with the atoms held where r²SCAN+rVV10 left them after a search in PBEsol, and corrected for its size", "program": "VASP 6.6.1, with our DFT code for the band gap and the permittivities, and pydefect 0.10.1 for the correction", "known_error": "Seven anion vacancies' levels were 0.2 eV from measured ones on average."}, "notes": ["Charges from +2 to −2 were calculated, in a supercell of 96 atoms whose images lie 12.0 Å apart. There, at one mean-value k-point, away from Γ, VASP relaxed 15 defect structures with PBEsol, and then, with r²SCAN+rVV10, the best at each charge that the defect held. A relaxation stops, often at its first step in the second functional, once it is predicted to gain under 4 meV more in the first or 8 meV in the second, and that gain is counted. One that runs out of steps may have up to 50 meV left. The size correction (after Kumagai and Oba) uses a static permittivity taken as 9.1 to 9.2 by axis. In our DFT code's perturbation theory with r²SCAN a polar vibration is too near zero in frequency to fix the permittivity, and that vibration is taken as real and very soft. Of three sites it is on the one that is lowest at a charge of +2, by 0.10 and 0.21 eV in PBEsol. Its other charges were started only there, and on another site its levels may differ.", "Only the nearest neighbours are listed, so longer bonds may be left out.", "The remaining notes are on the crystal's structure and ground state.", "r²SCAN+rVV10 puts Cu's and Ag's filled d levels too high, so such a compound's gap is typically 0.6 to 1.1 eV too narrow, and can close."], "structure": {"cell": {"a": 6.024, "c": 33.53}, "sites": [["Ag", "2a", 0, 0, 0], ["Ag", "2c", 0, 0.5, 0.25], ["Ag", "4e", 0, 0, 0.3365], ["Ag", "4f", 0, 0.5, 0.5792], ["In", "4e", 0, 0, 0.166], ["Al", "2b", 0, 0, 0.5], ["Al", "2d", 0, 0.5, 0.75], ["Al", "4f", 0, 0.5, 0.0804], ["Se", "8g", 0.2134, 0.2517, 0.4601], ["Se", "8g", 0.2269, 0.2609, 0.12], ["Se", "8g", 0.2319, 0.2677, 0.7902]], "relaxed_in": "r²SCAN+rVV10", "starting_structure": "a guess, made by putting other elements into another crystal's structure, and relaxing or resizing it with learned potentials"}, "values": {"host_band_gap_eV": 2.35, "stable_charges": [2, 0, -1], "transition_levels": [{"charges": "+2/0", "above_valence_band_eV": 0.86, "below_conduction_band_eV": 1.49}, {"charges": "0/-1", "above_valence_band_eV": 2.05, "below_conduction_band_eV": 0.29}]}, "ground_state": {"method": "r²SCAN+rVV10", "program": "our DFT code", "energy_above_hull_meV_per_atom": 1, "magnetic_order": "none"}, "notes_on_the_results": {"notes": ["VASP then ran DD-RSH-CAM on six of the defect's structures and on the perfect cell, with the atoms held. Those are the states that were stable in r²SCAN or might become so, and the hybrid hasn't tested any other charge. The valence-band top is the perfect cell's highest level, moved by r²SCAN's step from its k-point to the true top, and the gap of 2.3 eV is DD-RSH-CAM's by our DFT code. DD-RSH-CAM's share of exact exchange falls from 100% at short range to 15% at long range, which is the inverse of the crystal's electronic permittivity, and is half way between at 0.4 Å.", "As the Fermi level rises through the gap, the defect's charge goes from +2 to 0, then −1. (+2/0) lies 0.86 eV above the valence-band top and 1.49 eV below the conduction-band bottom. It takes more than one electron at once (negative U), and there the charge +1 lies 0.76 eV higher. (0/−1) lies 2.05 eV above the valence-band top and 0.29 eV below the conduction-band bottom.", "Counting from the valence-band top, the study from r²SCAN+rVV10's energies, in HSE06's gap of 1.8 eV, has (+2/0) at 0.36 eV; (0/−1) at 1.66 eV. That puts (+2/0) 1.45 eV and (0/−1) 0.15 eV below HSE06's conduction-band bottom.", "At a charge of +2, one Al atom nearby moves 1.1 Å away from the site, and then has 3 Se at 2.34 Å and 1 Ag at 2.78 Å. At a charge of 0, one Ag atom nearby moves 1.1 Å towards the site, and then has 1 Ag at 2.73 Å, 3 Se at 2.82 to 3.02 Å, 1 Al at 2.91 Å and 1 In at 2.93 Å, while one other Ag atom moves 1.1 Å towards the site. At a charge of −1, with one unpaired electron and 61% of the atoms' spin on one In, one Al, one Ag and one Se, one Ag atom nearby moves 1.4 Å towards the site, and then has 1 Al at 2.65 Å, 2 Ag at 2.73 to 3.32 Å, 2 Se at 2.81 to 2.88 Å and 1 In at 3.01 Å, while one other Ag atom moves 1.1 Å towards the site."]}, "run_times": {"this_property": ["Our DFT code, r²SCAN DFPT permittivity and Born charges with their ground state (24 atoms, 49 k-points, 200-point k-mesh for the density and further k-points of its own for the field's response): 12 min on 16 vCPUs (AMD EPYC).", "Our DFT code, RPA@r²SCAN dielectric matrix at one q-point with its ground state (24 atoms, 9 k-points, 2,538 empty bands, 100 eV screening cutoff): 9.4 min on 16 vCPUs (AMD EPYC).", "Our DFT code, DD-RSH-CAM single point (24 atoms, 25 k-points): 3.0 min on 32 vCPUs (AMD EPYC).", "Our DFT code, DD-RSH-CAM's screened stand-in single point with band energies (24 atoms, 25 k-points, bands at 1 k-point): 4.1 min on 32 vCPUs (AMD EPYC).", "Our DFT code, r²SCAN single point (24 atoms, 25 k-points): 26 s on 4 vCPUs (AMD EPYC).", "Our DFT code, r²SCAN single point (24 atoms, 72 k-points): 22 s on 16 vCPUs (AMD EPYC).", "Our DFT code, r²SCAN single point with band energies, 3 runs (24 atoms): from 25 s (49 k-points, bands at 4 k-points) to 31 s (25 k-points, bands at 32 k-points) on 16 vCPUs (AMD EPYC), summing to 82 s.", "Our DFT code, HSE06 single point with band energies (24 atoms, 25 k-points, bands at 1 k-point): 3.0 min on 32 vCPUs (AMD EPYC).", "Our DFT code, r²SCAN DFPT Γ-point phonons, permittivity and Born charges with their ground state (24 atoms, 49 k-points, 200-point k-mesh for the density and further k-points of its own for the field's response): 16 min on 16 vCPUs (AMD EPYC).", "pydefect, finite-size charge corrections, 26 runs: 2 to 5 s each on 4 vCPUs, summing to 74 s.", "Its runs, timed or not, include those on the perfect crystal, and the semilocal search for the defect's structures."]}}